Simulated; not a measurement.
{"formula": "Cr2Rh6Ir", "space_group": "C2/m", "property": "Mössbauer parameters", "of": {"nucleus": "193Ir"}, "method": {"name": "r²SCAN", "program": "dft", "known_error": "These runs use the DFT code's usual PAW data, as the ground state did."}, "notes": ["The hyperfine field rests on the calculated magnetic order, leaves out its orbital and dipolar parts, which can be as large, and isn't given as a value. It has hardly been tested at this nucleus, and may be several times off.", "Spin–orbit coupling is left out, which can move the gradients at and beside Ir. In our tests it moved some heavy elements' by next to nothing, and Bi's in Bi₂Se₃ by over half.", "The gradients are those of the magnetic state, whose order, uneven filling of the orbitals or slight distortion can give a site a gradient or an asymmetry that the structure's symmetry forbids.", "The remaining notes are on the crystal's structure and ground state.", "r²SCAN puts the magnetic metals Cr, Fe and Co too low in energy beside many of their compounds, so one that has been made can seem unstable, most of all where that element is among its competing phases.", "r²SCAN can give a metal moments that are too large, or that the real one lacks, and can choose the wrong order."], "caution": "The crystal's structure or ground state is in some doubt; see the notes after the results.", "values": {"sites": {"Ir": {"isomer_shift_mm_per_s": 1.1, "quadrupole_splitting_mm_per_s": -1.11, "Vzz_1e21_V_per_m2": -7.2, "asymmetry": 0.16, "Vzz_axis": "at 78° to its shortest bond (to Cr)", "contact_hyperfine_field_T": null}}}, "structure": {"cell": {"a": 11.433, "b": 3.771, "c": 6.03, "beta": 108.53}, "sites": [["Cr", "4i", 0.4431, 0, 0.6754], ["Rh", "4i", 0.1092, 0, 0.6642], ["Rh", "4i", 0.2204, 0, 0.3339], ["Rh", "4i", 0.3351, 0, 0.9995], ["Ir", "2a", 0, 0, 0]], "relaxed_in": "r²SCAN", "starting_structure": "a calculated one from the Alexandria database"}, "ground_state": {"method": "r²SCAN", "program": "dft", "energy_above_hull_meV_per_atom": 46, "magnetic_order": "ferromagnetic", "kind_of_order_is_decided_in_this_method": false}, "notes_on_the_results": {"notes": ["The parameters are for atoms at rest. Velocities are for the γ ray of 73 keV. The splitting has the sign of eQVzz, for the ground level's tabulated quadrupole moment Q of +751 mb (Stone, IAEA, INDC(NDS)-0833, 2021).", "At Ir the calculation gives a contact hyperfine field of −43.3 T, counted as positive along the crystal's net spin moment.", "By Löwdin's projections in the DFT code, Ir's d orbitals hold 7.87 electrons, and dxy + dx²−y² − (dxz + dyz)/2 − dz² is +0.05, with z along the axis of Vzz. These counts move charge from anions to cations, so they compare only between sites with like neighbours, and to about 0.03 electron. A positive imbalance makes Vzz more positive, but uneven p orbitals, which aren't counted, often outweigh it.", "The isomer shift is against Ir metal, from the density at the nucleus by a straight line that is fitted to the measured shifts of 7 sites. So few sites make the known error itself unsure, and five of them are complex ions, which we calculated in salts of our own choice.", "The remaining notes are on the crystal's structure and ground state.", "The magnetic order is undecided, since the lowest states are too close to rank with confidence."]}, "run_times": {"this_property": ["r²SCAN single point with electric field gradients (9 atoms, 3,402 k-points, spin-polarised): 2.0 min on 16 vCPUs (Intel Xeon).", "r²SCAN single point with electric field gradients on a coarser k-mesh as a check (9 atoms, 1,617 k-points, spin-polarised): 64 s on 16 vCPUs (Intel Xeon).", "r²SCAN single point (9 atoms, 864 k-points, spin-polarised): 73 s on 16 vCPUs (AMD EPYC).", "Together these used 69 vCPU-minutes."]}}